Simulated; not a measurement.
{"formula": "W3Mo5", "space_group": "Amm2", "property": "optical response and colour of a metal", "method": {"name": "r²SCAN", "program": "dft", "known_error": "In our tests on 21 metals, its reflectance near 633 nm missed the measured one by 4 percentage points in the median, but by 19 to 28 in copper, TiN and AuAl₂, and in an earlier test by 38 in VN."}, "notes": ["The spectrum is that of independent particles, without local fields or spin–orbit coupling. The free electrons' damping isn't calculated, but taken as 0.1 eV. The transitions between bands are smeared by 0.1 eV, and their lifetimes, which would smooth peaks and dips, are left out.", "A reflectance is a flat surface's at normal incidence, and the colour is that of its mirror reflection in daylight. They and ε are means over polarisations. The film is free-standing and has that mean ε, and the sunlight is AM1.5G. The sphere is far smaller than the wavelength, and a value for a range is a mean over photon energy.", "The lowest plasmon is taken as the first energy at which ε₁ rises through zero with an ε₂ under 2, or under 5 if that zero is sharp. The strongest peak of energy loss can lie far higher. Over 8 eV ε₁ often grazes zero, so the plasmon can be many eV wide, and another zero could have counted. Its energy hasn't been tested against measurement."], "values": {"unscreened_plasma_energy_of_free_electrons_eV": 7.06, "polarisation_of_plasmon_and_onset": "none, as they are those of the mean ε", "lowest_plasmon_eV": 10.85, "interband_onset_eV": null, "reflectance_percent": {"450 nm": 58, "550 nm": 57, "633 nm": 59, "650 nm": 58}, "permittivity_at_633_nm": {"ε1": 3.8, "ε2": 31}, "interband_ε2": {"0.5 eV": 26, "0.75 eV": 24, "1 eV": 21, "1.25 eV": 18, "1.5 eV": 20, "2 eV": 30, "3 eV": 24, "5 eV": 26}, "colour_CIELAB": {"L*": 80, "a*": 1, "b*": 0, "C*": 1}, "sunlight_absorbed_by_an_opaque_piece_percent": 35, "daylight_through_a_10_nm_film_percent": 15, "width_of_hyperbolic_range_eV": 0.0, "absorption_of_a_small_sphere_in_water_um2_per_um3": {"400 to 700 nm": 9.3, "700 to 1350 nm": 5.0}, "mean_interband_ε2_from_800_to_2500_nm": 21}, "structure": {"cell": {"a": 6.313, "b": 8.932, "c": 8.933}, "sites": [["W", "2a", 0, 0, 0], ["W", "2b", 0.5, 0, 0.4992], ["W", "4c", 0.2504, 0, 0.7497], ["W", "4d", 0, 0.2494, 0.2498], ["Mo", "2a", 0, 0, 0.4995], ["Mo", "2b", 0.5, 0, 0.0001], ["Mo", "4c", 0.2503, 0, 0.2497], ["Mo", "4e", 0.5, 0.2499, 0.2498], ["Mo", "8f", 0.2503, 0.25, 0.4997]], "relaxed_in": "r²SCAN", "starting_structure": "a calculated one from the Alexandria database"}, "ground_state": {"method": "r²SCAN", "program": "dft", "energy_above_hull_meV_per_atom": 5, "magnetic_order": "none"}, "notes_on_the_results": {"notes": ["The mean ε₁ first rises through zero at 1.50 eV, but with an ε₂ of 22 that is too damped to count as a plasmon. The lowest zero that is sharp, or has little loss, is the plasmon at 10.85 eV.", "Up to 8 eV, the mean ε₂ of the transitions between bands has local peaks of 30 at 2.0 eV and 26 at 4.8 eV. It is already over 1 at 0.3 eV, the lowest energy that is looked at, so no onset is given. A clear window, in which it stays under 1 just above the plasmon, is looked for only where the plasmon lies under 5 eV.", "Between 0.5 and 5 eV, a small sphere of it in water absorbs with its most prominent peak at 1.45 eV, where its cross-section for each volume is 7.3 μm² per μm³ and ε is −2.2 + 21i. By 5 eV that cross-section has risen further, to 20. The sphere's plasmon needs ε₁ near −3.5 and a small ε₂."]}, "run_times": {"this_property": ["r²SCAN single point with independent-particle optics (16 atoms, 250 k-points, 271 bands, k·p interpolation between the k-points): 11 min on 4 vCPUs (Intel Xeon)."]}}